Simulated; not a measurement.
{"formula": "Ba2PtNpO6", "space_group": "C2/m", "property": "refractive index and optical absorption", "method": {"name": "r²SCAN by independent particles, moved to HSE06's gap, without excitons, local fields, phonons or spin–orbit coupling", "program": "dft", "known_error": "We have no test on magnets, and in our tests on 54 other crystals with direct gaps over 1.2 eV, it missed the refractive index measured below the gap by 3% on average."}, "notes": ["Spin–orbit coupling, which is left out, splits a partly filled f shell, and may change the gap and this spectrum markedly.", "The onsets share the error of HSE06's gap. We have no test on such magnets, and in our tests on four magnetic dioxides of actinides HSE06 missed the measured gap by 0.3 eV on average.", "The remaining notes are on the crystal's structure and ground state.", "A partly filled 5f shell has several states in r²SCAN, and a calculation can end in one that is up to 0.1 eV per atom above the lowest, with another gap and another ranking of the magnetic orders.", "The ground state's moments on neptunium are the spins alone, without the orbital moments that spin–orbit coupling brings. The real moments on neptunium, and their order, may be quite different, or they may vanish.", "r²SCAN puts the filled 5f levels of neptunium too high and the empty ones too low, so the real gap may be much wider than r²SCAN's, as it was by 1.5 to 2 eV in our tests of three dioxides.", "r²SCAN can choose the wrong magnetic order, or give one to a crystal that really has none."], "caution": "Some of these results are doubtful; see the notes after them.", "values": {"refractive_index_at_long_wavelengths": 2.33, "electronic_permittivity": 5.41, "refractive_index_at_589_nm": 2.54, "refractive_index_at_589_nm_by_polarisation": {"perpendicular to the bc plane": 2.23, "along c": 2.68, "along b": 2.69}, "birefringence_at_long_wavelengths": 0.254, "birefringence_at_589_nm": 0.464, "abbe_number": null, "onset_of_direct_absorption_at_1_per_μm_eV": 2.56, "onset_above_band_gap_eV": 0.5, "onset_of_direct_absorption_at_10_per_μm_eV": 2.73, "direct_absorption_at_589_nm_per_μm": 0, "efficiency_of_an_ideal_solar_cell_0.5_μm_thick_by_direct_absorption_percent": 9.9}, "structure": {"cell": {"a": 11.337, "b": 5.736, "c": 5.464, "beta": 113.56}, "sites": [["Ba", "4i", 0.2348, 0, 0.7172], ["Pt", "2a", 0, 0, 0], ["Np", "2d", 0, 0.5, 0.5], ["O", "4i", 0.3192, 0, 0.2443], ["O", "8j", 0.0581, 0.2407, 0.2919]], "relaxed_in": "r²SCAN", "starting_structure": "a calculated one from the Alexandria database"}, "ground_state": {"method": "r²SCAN", "program": "dft", "energy_above_hull_meV_per_atom": 36, "magnetic_order": "antiferromagnetic", "kind_of_order_is_decided_in_this_method": false}, "notes_on_the_results": {"notes": ["Every transition is moved up by 1.18 eV, which makes the least direct gap 2.25 eV, as in HSE06. The band gap in HSE06 is 2.06 eV, and without phonons nothing is absorbed between the two.", "The transition across r²SCAN's least direct gap is forbidden or nearly so: its Kane energy 2|p|²/m is under 0.01 eV. No transition at that point up to 3.0 eV higher has a mean Kane energy of 1 eV.", "Direct absorption that is under 1 per μm, but can still matter in a thick piece, begins at the least direct gap of 2.25 eV.", "Some polarisation reaches 1 per μm at 2.47 eV, and at 3.09 eV all of them do, a spread of 0.63 eV. The first polarisation lies at 9° from c and the last nearly perpendicular to the bc plane, 88° apart. In between, the strongest absorption falls back to 1.3 per μm, at 2.54 eV.", "Up to 9 eV, the mean ε₂, smoothed by 0.1 eV, has peaks of 4.9 at 3.0 eV, 4.4 at 3.5 eV and 5.3 at 7.7 eV.", "The mean index rises by 0.3514 from 656 to 486 nm, for an Abbe number of 4.4, which doesn't count, since the crystal absorbs at or near those wavelengths.", "Sunlight (AM1.5G) offers 13.3 mA/cm² above the band gap of 2.06 eV, of which a film 500 nm thick on a mirror, with no reflection at its front, absorbs 6.2 by direct transitions. With only the radiative loss of a perfect absorber with that gap, a film's efficiency would be 9.9%. That is as uncertain as the absorption near the edge.", "The shift exceeds the gap that it corrects, so the strength of the absorption near the edge is uncertain. Where that absorption is strong, the index is uncertain too, even at long wavelengths. In a magnet one shift for all transitions is crude, and those within an ion's own shell, which colour many such crystals, are missing. With Np, spin–orbit coupling could lower the edge by anything from almost nothing to about 1.2 eV, and no value from this spectrum is corrected for that. If p, d or f levels of Pt and Np form a band edge, spin–orbit coupling mixes them, which can brighten a weak or forbidden transition, though not one that parity forbids, and can shrink the spread between polarisations. r²SCAN misplaces the f levels of Np, so the transitions from or to them are unreliable.", "The remaining notes are on the crystal's structure and ground state.", "The magnetic order is undecided, since the lowest states are too close to rank with confidence.", "The gap depends on the order: in r²SCAN and on the same k-points, another state, with a net moment of 1.0 μB per formula unit, has a gap that is 0.12 eV narrower."]}, "run_times": {"this_property": ["HSE06 single point with band energies, 2 runs (20 atoms, 24 k-points, bands at 6 k-points, spin-polarised): 6.3 to 6.8 min each on 16 vCPUs (Intel Xeon).", "PBEsol+U single point, 2 runs (20 atoms, 8 k-points, spin-polarised): 13 to 24 s each on 4 vCPUs (Intel Xeon).", "PBEsol+U search for the lowest filling of the orbitals (20 atoms, 8 k-points, spin-polarised, light settings): 74 s on 4 vCPUs (Intel Xeon).", "r²SCAN single point with independent-particle optics, 2 runs (20 atoms, 128 k-points, spin-polarised): 81 s (1 k-point for the optics, 81 empty bands) and 32 min (121 empty bands, k·p interpolation between the k-points) on 16 vCPUs (Intel Xeon).", "Together these used 13 vCPU-hours."]}}